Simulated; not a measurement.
{"formula": "VRhZn", "space_group": "P4/nmm", "property": "surface energy and work function", "of": {"face": "(1 0 0)", "termination": "VRhZn, with VRhZn at 1.49 Å beneath it as cut"}, "method": {"name": "r²SCAN on a slab", "program": "dft", "known_error": "In our r²SCAN tests, work functions were 0.2 eV too low on average and up to 0.7 (37 faces of 16 crystals), and five elements' mean surface energies within 21% of measurement; compounds' are untested."}, "notes": ["The surface stress is rough: in our test on one face of a metal, it went from 0.8 to 1.9 N/m with the mesh and the thickness.", "The slab is bare and stoichiometric. A learned potential (PET-OMat) chose its cut and starting positions, from which r²SCAN relaxed it. A reconstruction may have been missed, and no other thickness was tried."], "structure": {"origin_choice": 2, "cell": {"a": 2.972, "c": 9.097}, "sites": [["V", "2c", 0.25, 0.25, 0.0837], ["Rh", "2c", 0.25, 0.25, 0.7579], ["Zn", "2c", 0.25, 0.25, 0.4162]], "relaxed_in": "r²SCAN", "starting_structure": "a guess, made by putting other elements into another crystal's structure, and relaxing or resizing it with learned potentials", "slab": {"atoms": 30, "thickness_A": 14.9, "surface_cell": {"a": 2.97, "b": 9.1, "gamma": 90.0}}}, "values": {"surface_energy_J_per_m2": 2.39, "work_function_eV": 4.22, "tensile_surface_stress_averaged_over_directions_N_per_m": 3.7, "outer_atoms_move_out_from_slab_middle_A": {"V": -0.09, "Rh": 0.17, "Zn": -0.06}}, "ground_state": {"method": "r²SCAN", "program": "dft", "energy_above_hull_meV_per_atom": 6, "magnetic_order": "none"}, "notes_on_the_results": {"notes": ["The cut breaks 14.8 Rh–Zn (2.63 Å), 14.8 V–Rh (2.55 Å), 14.8 V–V (2.60 to 2.97 Å), 14.8 Zn–Zn (2.60 to 2.97 Å) and 7.4 Rh–Rh (2.97 Å) bonds per nm², for the two new faces together.", "Another cut of this face gives 2.38 J/m²."]}, "run_times": {"this_property": ["The learned potential PET-OMat, first guess at the structure, which DFT may not use (6 atoms): 10 s on 4 vCPUs (AMD EPYC).", "The learned potential PET-OMat, screening and relaxations of candidate slabs, 3 runs (at most 112 atoms): from 39 s (1 face) to 2.2 min (14 faces) on 16 vCPUs (AMD EPYC), summing to 3.7 min.", "r²SCAN relaxation in a fixed cell, 5 runs (cell with vacuum): from 7 s (12 atoms, 169 k-points, 4 steps) to 2.1 min (60 atoms, 26 k-points, 5 steps) on 16 vCPUs, summing to 4.7 min.", "r²SCAN single point, 4 runs: from 19 s (6 atoms, 2,888 k-points) to 35 s (6 atoms, 2,622 k-points) on 4 vCPUs (AMD EPYC), summing to 1.7 min.", "r²SCAN single point, 5 runs: from 18 s (12 atoms, 1,254 k-points) to 97 s (60 atoms, 57 k-points, cell with vacuum) on 16 vCPUs (AMD EPYC), summing to 4.1 min.", "Together these used 3.5 vCPU-hours.", "These runs were for 5 cuts of its faces together."]}}